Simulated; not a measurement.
{"formula": "BiOF", "space_group": "Pnma", "property": "lattice thermal conductivity", "of": {"temperature_K": 600}, "method": {"name": "the phonons' Boltzmann equation with three-phonon, four-phonon and isotope scattering, and wave-like tunnelling between branches, on forces from r²SCAN+rVV10", "program": "The DFT code, phono3py 4.13 and FourPhonon 1.3, with our own scripts for the force constants", "known_error": "In our tests near 300 K, some in PBEsol, crystals that were too anharmonic for this method or had imaginary modes came out at 0.3 to 4 times the measured value."}, "notes": ["The crystal is taken as perfectly ordered, and any mixing of its elements on one kind of site, as in a solid solution, would usually lower the conductivity, and greatly if their masses differ widely.", "Wavevectors q are in the reciprocal axes of the conventional cell.", "The vibrations are calculated without spin–orbit coupling, which can shift them with such heavy atoms.", "The remaining notes are on the crystal's structure and ground state.", "Without spin–orbit coupling, a wide gap in r²SCAN+rVV10 of an oxide of Bi is typically within about 10% of the measured edge of absorption.", "With spin–orbit coupling a gap in r²SCAN+rVV10 is usually too narrow, so it needn't be nearer the real one than the gap without."], "caution": "Some of these results are doubtful; see the notes after them.", "structure": {"cell": {"a": 6.227, "b": 3.742, "c": 7.329}, "sites": [["Bi", "4c", 0.2194, 0.25, 0.0888], ["O", "4c", 0.3626, 0.25, 0.4353], ["F", "4c", 0.4519, 0.25, 0.8328]], "relaxed_in": "r²SCAN+rVV10", "starting_structure": "a calculated one from the Materials Project"}, "values": {"conductivity_W_per_m_K": null}, "ground_state": {"method": "r²SCAN+rVV10", "program": "dft", "energy_above_hull_meV_per_atom": 14, "magnetic_order": "none"}, "notes_on_the_results": {"notes": ["The conductivity isn't settled, since at 600 K the calculated widths of its phonons are on average 13.5% of their frequencies, and we trust this perturbation theory only up to 8%. Without four-phonon scattering, whose calculated rates are unsure once they are so high, the mean width would be 8.1%. The fitted force constants give no imaginary phonon.", "Much of the heat would pass by tunnelling between modes, which this method overestimates in a crystal of weakly bound layers, chains or molecules. The solution itself came to 1.17 W/(m K), as a mean over directions. That and the figures below may be far off, and count as no values. In our tests, crystals that were too anharmonic mostly came out at 0.4 to 0.9 times their measured conductivities, but CuI at 4 times. The force constants were fitted to the forces in 118 randomly displaced supercells, with Born charges found by perturbation theory with r²SCAN.", "By direction, the solution came to 0.97 W/(m K) along a, 1.66 along b and 0.87 along c. The lowest isn't settled, since much of it is tunnelling between modes, which this method overestimates across weakly bound layers or chains. The middle principal value, 0.97, may be too high, since 48% of it is tunnelling between modes, which this method overestimates across weakly bound chains or molecules.", "The heat capacity is 2.81 MJ/(m³ K). In displacements as large as classical thermal motion's, the cubic forces are 22% of the harmonic ones. The strongest bonds set that figure, which says little of a loosely held atom. Over all the modes, most of which carry little heat, the phonons' widths are on average 13.5% of their frequencies, and would be 8.1% without four-phonon scattering. Four-phonon collisions make 33% of the scattering of those that carry the heat.", "Half of the heat is carried by phonons below 60 cm⁻¹, and nine tenths below 395, in a spectrum that reaches 556. Half is carried by free paths of over 1.2 nm, in modes that hold 4.8% of the heat capacity. Half is carried by phonons that are faster than 1.8 km/s, and half by those that live longer than 0.93 ps. These medians follow whichever modes still carry the heat, so more scattering can raise them.", "By frequency, in steps of 50 cm⁻¹ from zero, the shares of the heat are 44, 22, 7, 5, 2, 3, 5, 3 and 5%, with 5% above 450. By branch, counted from the lowest at each wavevector, the first 6 carry 17, 18, 13, 6, 4 and 3%, and the other 30 together 40%.", "These are the 8 modes with the largest shares of the heat on this mesh of 637 wavevectors, each with its number of equivalent wavevectors, its frequency, speed and lifetime, and their joint share: branch 3 at q = (0, 0, 1/7), ×2, 24 cm⁻¹, 3.6 km/s, 8.4 ps, 2.1%; branch 3 at q = (0, 1/13, 0), ×2, 27 cm⁻¹, 3.8 km/s, 6.7 ps, 2.0%; branch 2 at q = (1/7, 1/13, 1/7), ×8, 25 cm⁻¹, 2.1 km/s, 5.9 ps, 1.7%; branch 2 at q = (0, 1/13, 1/7), ×4, 20 cm⁻¹, 2.1 km/s, 11 ps, 1.6%; branch 1 at q = (1/7, 1/13, 0), ×4, 18 cm⁻¹, 1.8 km/s, 13 ps, 1.5%; branch 3 at q = (0, 1/13, 1/7), ×4, 32 cm⁻¹, 3.3 km/s, 3.6 ps, 1.4%; branch 3 at q = (1/7, 0, 0), ×2, 25 cm⁻¹, 3.2 km/s, 5.4 ps, 1.4%; branch 1 at q = (1/7, 1/13, 1/7), ×8, 20 cm⁻¹, 1.7 km/s, 6.5 ps, 1.2%. The modes nearest Γ also stand for the longer waves that the mesh misses, so their shares, and those of the lowest frequencies, depend on the mesh. The four-phonon rates are sampled at random, so the lifetime and share of a mode that is scattered mostly that way can be far off.", "It would be 35% higher without four-phonon scattering, the same with one isotope of each element, and the same by relaxation times, which treat every collision as resisting the flow. Tunnelling between modes gives 43% of it, or 0.50 W/(m K), which is left out of the shares of the heat above. Our own correction for the longest sound waves, which phono3py's mesh samples poorly, gives 5% of the conductivity. In grains of 100 nm, whose walls scatter every phonon, it is 1.13 W/(m K), or 97% as much. That includes 0.50 W/(m K) of tunnelling, which was calculated again with the walls' scattering added to the modes' widths. Of the heat in those grains, tunnelling aside, half is carried below 65 cm⁻¹ and nine tenths below 400, and the lowest three branches carry 44%. Tunnelling isn't calculated again for the mean values without four-phonon scattering and with one isotope of each element, but is held at 0.50 W/(m K).", "By the fitted force constants, the lowest optical mode at Γ is 38 cm⁻¹, moving the atoms mostly along b, with 93% of its kinetic energy on Bi; and the lowest mode of the waves that double the cell, at q = (0, 0, 1/2), is 27 cm⁻¹, moving the atoms mostly along b, with 90% of its kinetic energy on Bi. Under 40 cm⁻¹ the fit can be off by tens of cm⁻¹, and can hide a weak instability. A mode can be low because its atoms are heavy, so these shares needn't show which atom is held most loosely.", "At 600 K its phonons are strongly damped. Heat then also shifts their frequencies, which is left out, and can change the value by a third or more.", "A separate calculation of its harmonic spectrum, by frozen waves, found no imaginary mode at its own wavevectors.", "The remaining notes are on the crystal's structure and ground state.", "The crystal lies 14 meV per atom above another structure of this formula, a measured one (COD 1008842) in space group P4/nmm."]}, "run_times": {"this_property": ["Drawing of randomly displaced supercells: 2 s on 4 vCPUs (AMD EPYC).", "r²SCAN+rVV10 single point, 36 runs: from 12 s to 27 s (both of those: 36 atoms, 2×2×2 k-mesh) on 4 vCPUs, summing to 11 min.", "r²SCAN+rVV10 single point, 86 runs: from 6 s to 23 s (both of those: 60 atoms, 4 k-points) on 16 vCPUs, summing to 16 min.", "r²SCAN DFPT permittivity and Born charges with their ground state (12 atoms, 48 k-points, further k-points of its own for the field's response): 12 s on 16 vCPUs (AMD EPYC).", "phono3py and FourPhonon, phonon Boltzmann transport with three-phonon scattering and randomly sampled four-phonon processes, after a fit of force constants to given forces (12 atoms, 637 three-phonon q-points): 2.4 min on 16 vCPUs (Intel Xeon).", "Together these used 5.6 vCPU-hours."]}}